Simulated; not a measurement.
{"formula": "CsSmSiS4", "space_group": "P2_12_12_1", "property": "point defect", "of": {"defect": "Si on S's site", "site": ["S", "4a", 0.1181, 0.0651, 0.221]}, "method": {"name": "HSE06 supercell at one k-point, with the atoms held where r²SCAN+rVV10 left them after a search in PBEsol, and corrected for its size", "program": "VASP 6.6.1, with our DFT code for the band gap and the permittivities, and pydefect 0.10.1 for the correction", "known_error": "This sort of defect wasn't checked systematically, but donors' levels deeper than 0.1 eV were 0.3 eV from measured ones on average, and anion vacancies' 0.5 eV; it binds localised holes less deeply than our study in r²SCAN, by up to 2 eV in the widest gaps."}, "notes": ["Charges from +2 to −2 were calculated, in a supercell of 112 atoms whose images lie 13.4 Å apart. There, at one mean-value k-point, away from Γ, VASP relaxed 17 defect structures with PBEsol, and then, with r²SCAN+rVV10, the best at each charge that the defect held. A relaxation stops, often at its first step in the second functional, once it is predicted to gain under 4 meV more in the first or 8 meV in the second, and that gain is counted. One that runs out of steps may have up to 50 meV left. The size correction (after Kumagai and Oba) uses a static permittivity of 6.3 to 11.0 by axis. Of three sites it is on the one that is lowest at a charge of −2, by 0.58 and 0.65 eV in PBEsol. Its other charges were started only there, and on another site its levels may differ. Of the four sites that S has, only three were calculated.", "Only the nearest neighbours are listed, so longer bonds may be left out.", "The remaining notes are on the crystal's structure and ground state.", "Sm is calculated as trivalent, with its 4f electrons held in the core, so their moment and levels are left out. Its PAW file is pslibrary's, regenerated with an added f projector that was set by agreement with VASP.", "Sm's empty 4f level may really lie below the conduction band, and narrow the gap.", "The gap in r²SCAN+rVV10 is usually too narrow, unless a real 4f level lies inside it."], "caution": "Some of these results are doubtful; see the notes after them.", "structure": {"cell": {"a": 6.378, "b": 6.708, "c": 17.629}, "sites": [["Cs", "4a", -0.0032, 0.0098, 0.0325], ["Sm", "4a", 0.2069, 0.5164, 0.728], ["Si", "4a", 0.2109, 0.0182, 0.3353], ["S", "4a", 0.0517, 0.5147, 0.0933], ["S", "4a", 0.0698, 0.7489, 0.8564], ["S", "4a", 0.1061, 0.246, 0.8482], ["S", "4a", 0.1181, 0.0651, 0.221]], "relaxed_in": "r²SCAN+rVV10", "starting_structure": "a measured one from the Crystallography Open Database"}, "values": {"host_band_gap_eV": 3.82, "stable_charges": [2, 1, 0, -1, -2], "transition_levels": [{"charges": "+2/+1", "above_valence_band_eV": 1.5, "below_conduction_band_eV": 2.32}, {"charges": "+1/0", "above_valence_band_eV": 1.89, "below_conduction_band_eV": 1.93}, {"charges": "0/-1", "above_valence_band_eV": 2.82, "below_conduction_band_eV": 1.0}, {"charges": "-1/-2", "above_valence_band_eV": 3.03, "below_conduction_band_eV": 0.79}]}, "ground_state": {"method": "r²SCAN+rVV10", "program": "our DFT code", "energy_above_hull_meV_per_atom": 0, "magnetic_order_without_4f_moments": "none"}, "notes_on_the_results": {"notes": ["VASP then ran HSE06 on six of the defect's structures and on the perfect cell, with the atoms held. Those are the states that were stable in r²SCAN or might become so, and the hybrid hasn't tested any other charge. The valence-band top is the perfect cell's highest level, moved by r²SCAN's step from its k-point to the true top, and the gap of 3.8 eV is HSE06's by our DFT code. The 4f electrons of Sm are held in the core, so any band edge, level or trapping that they would bring is left out.", "As the Fermi level rises through the gap, the defect's charge goes from +2 to +1, then 0, then −1, then −2. (+2/+1) lies 1.50 eV above the valence-band top and 2.32 eV below the conduction-band bottom. (+1/0) lies 1.89 eV above the valence-band top and 1.93 eV below the conduction-band bottom. (0/−1) lies 2.82 eV above the valence-band top and 1.00 eV below the conduction-band bottom. (−1/−2) lies 3.03 eV above the valence-band top and 0.79 eV below the conduction-band bottom.", "Counting from the valence-band top, the study from r²SCAN+rVV10's energies, in the same gap, has (+2/+1) at 1.42 eV; (+1/0) at 1.81 eV; (0/−1) unsettled at 2.65 eV; (−1/−2) at 3.03 eV. That study's energy at a charge of −1 isn't plain r²SCAN's, whose self-interaction tends to spread a carrier. The trapped hole's energy is taken from its orbital, as calculated in the same structure without that carrier.", "At a charge of −2, it has 1 Si at 2.23 Å and 2 Sm at 2.88 to 3.03 Å, where S had 1 Si at 2.12 Å and 2 Sm at 2.83 to 3.02 Å, and lies 0.5 Å off the site. At a charge of −1, with one unpaired electron and 47% of the atoms' spin on one Si, it has 1 Si at 2.27 Å and 2 Sm at 2.96 to 3.15 Å, where S had 1 Si at 2.12 Å and 2 Sm at 2.83 to 3.02 Å, and lies 0.4 Å off the site. At a charge of 0, it has 1 Si at 2.25 Å, 1 S at 2.39 Å and 2 Sm at 3.10 to 3.16 Å, where S had 1 Si at 2.12 Å and 2 Sm at 2.83 to 3.02 Å (of which 1 Sm is now 3.27 Å away), and lies 0.6 Å off the site. At a charge of +1, with one unpaired electron and 63% of the atoms' spin on one Si and one S, it has 1 S at 2.32 Å, 1 Si at 2.36 Å and 2 Sm at 2.98 to 3.10 Å, where S had 1 Si at 2.12 Å and 2 Sm at 2.83 to 3.02 Å, and lies 0.3 Å off the site, and one S atom has moved 1.3 Å towards the defect's site. At a charge of +2, it has 2 S at 2.33 Å, 1 Si at 2.36 Å and 1 Sm at 2.97 Å, where S had 1 Si at 2.12 Å and 2 Sm at 2.83 to 3.02 Å (of which 1 Sm is now 3.19 Å away), and lies 0.6 Å off the site, and one S atom has moved 1.1 Å towards the defect's site.", "With self-interaction taken out, the study in r²SCAN traps a hole 3.03 eV from the valence-band top, at a charge of −1. Methods can differ by half an eV or more on such a carrier, even on one structure.", "The charge −1 is stable by only 0.10 eV, which is within this method's error, so it may not be stable at all. HSE06 often makes so wide a gap too narrow, by a few tenths of an eV or, in the widest, by over 2 eV, so levels may lie further from one edge or both than is given, and one just inside the true gap may be missed."]}, "run_times": {"this_property": ["Our DFT code, r²SCAN single point, 2 runs (28 atoms): 24 s (12 k-points) and 89 s (60 k-points) on 4 vCPUs (Intel Xeon).", "Our DFT code, r²SCAN single point with band energies, 3 runs (28 atoms): from 26 s (12 k-points, bands at 13 k-points) to 70 s (36 k-points, bands at 4 k-points) on 4 vCPUs, summing to 2.3 min.", "Our DFT code, HSE06 single point with band energies (28 atoms, 8 k-points, bands at 2 k-points): 3.4 min on 32 vCPUs (Intel Xeon).", "Our DFT code, r²SCAN DFPT Γ-point phonons, permittivity and Born charges with their ground state (28 atoms, 12 k-points, 72-point k-mesh for the field's response in a reduced basis): 9.1 min on 16 vCPUs (AMD EPYC).", "pydefect, finite-size charge corrections, 34 runs: 2 to 6 s each on 4 vCPUs, summing to 92 s.", "Its runs, timed or not, include those on the perfect crystal, and the semilocal search for the defect's structures."]}}